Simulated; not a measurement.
{"formula": "Li6CrO5Br", "space_group": "I-4m2", "property": "relaxed structure and formation energy", "method": {"name": "r²SCAN+U (U = 1 eV on Cr)", "program": "dft", "known_error": "On oxides and halides with a U in our tests, it missed measured formation enthalpies by 0.03 eV per atom and volumes by 1% on average. Its competing phases and elements may have used any of our builds. Put on one zero, their energies agreed within 0.13 meV per atom in nine of ten, but about one magnetic run in fifty ended in another state."}, "notes": ["A learned potential took the relaxation's first steps, and DFT finished it. No distortion of lower symmetry was looked for, except any that an order of spins or orbitals brings, so the crystal may be unstable against one.", "The hull is built from a list of measured and predicted phases of these elements, in the same method. Most of those were relaxed by a learned potential and then loosely by DFT, which in a few left the potential's cell as it was.", "The energies of the metals with a U, and of O₂, F₂ and Cl₂, each have a shift that is fitted to measured formation enthalpies.", "A label such as Li1 counts that element's sites, in the structure's order.", "The formation energy is relative to bcc Li, Cr's fitted energy, solid Br₂ and O₂'s fitted energy.", "Our list of phases has no other structure of this formula, so none was compared.", "r²SCAN+U can choose the wrong magnetic order, or give one to a crystal that really has none.", "With a U, an order of the d orbitals can distort a crystal far more than it really does."], "caution": "Some of these results are doubtful; see the notes after them.", "structure": {"cell": {"a": 5.96, "c": 8.413}, "sites": [["Li", "4e", 0, 0, 0.2349], ["Li", "8g", 0.2317, 0.2317, 0], ["Cr", "2c", 0, 0.5, 0.25], ["Br", "2d", 0, 0.5, 0.75], ["O", "2a", 0, 0, 0], ["O", "8i", 0.2706, 0, 0.6308]], "relaxed_in": "r²SCAN+U (U = 1 eV on Cr)", "before_relaxation": {"source": "a calculated one, made by putting other elements into a structure from the Materials Project or the Crystallography Open Database and relaxing it with the learned potential PET-OMat", "space_group": "F-43m", "cell": {"a": 8.503}, "sites": [["Li", "24f", 0.2322, 0, 0], ["Cr", "4c", 0.25, 0.25, 0.25], ["Br", "4d", 0.75, 0.75, 0.75], ["O", "4a", 0, 0, 0], ["O", "16e", 0.3663, 0.3663, 0.3663]]}}, "values": {"formation_energy_eV_per_atom": -2.068, "energy_above_hull_meV_per_atom": 7, "band_gap_eV": 0.59, "gap_is_direct": false, "least_direct_gap_eV": 0.65, "density_g_per_cm3": 2.82, "volume_Å3_per_atom": 11.49, "magnetic_order": "ferromagnetic", "kind_of_order_is_decided_in_this_method": false, "net_moment_μB_per_formula_unit": 1.0, "dimensions_of_bonding": 3, "is_polar": false, "nearest_neighbours_Å": {"Cr–O": 1.7, "Li–O": 1.94, "Li–Br": 2.98}, "neighbours": {"Li1": "3 O (2 at 1.97 and 1 at 1.98 Å), 4 Li at 2.78 Å, 2 Cr at 2.98 Å and 2 Br at 2.98 Å [LiO₃Br₂ trigonal bipyramid]", "Li2": "3 O (2 at 1.94 and 1 at 1.95 Å), 4 Li (2 at 2.76 and 2 at 2.78 Å), 2 Cr at 2.98 Å and 2 Br at 2.98 Å [distorted LiO₃Br₂ trigonal bipyramid]", "Cr": "4 O at 1.70 Å [CrO₄ tetrahedron]", "Br": "12 Li at 2.98 Å", "O1": "6 Li (4 at 1.95 and 2 at 1.98 Å)", "O2": "1 Cr at 1.70 Å and 3 Li (2 at 1.94 and 1 at 1.97 Å)"}, "lowest_mixture_of_other_formulas": [{"formula": "Li3CrO4", "space_group": "Pmn2_1", "share_of_atoms": 0.615, "formation_energy_eV_per_atom": -2.174, "structure_is_from": "the Materials Project"}, {"formula": "Li2O", "space_group": "Fm-3m", "share_of_atoms": 0.231, "formation_energy_eV_per_atom": -2.031, "structure_is_from": "the Materials Project"}, {"formula": "LiBr", "space_group": "P6_3mc", "share_of_atoms": 0.154, "formation_energy_eV_per_atom": -1.743, "structure_is_from": "the Materials Project"}], "energy_above_that_mixture_meV_per_atom": 7}, "notes_on_the_results": {"notes": ["The lowest orders that were compared lie within 1 meV per magnetic atom of each other, so in this method the crystal would order only below about 10 K, if at all, unless other pairs of spins couple more strongly.", "The crystal's structure is within 0.1 Å of space group F-43m.", "The crystal's relaxation began in space group F-43m with 13 atoms in the primitive cell, and didn't keep that symmetry.", "Through its 2 Br and 3 O, each Li shares edges with 8 Li, and corners with 15 Li (Li–O/Br–Li 90 to 180°) and 2 Cr. Through its 4 O, Cr shares corners with 12 Li.", "The LiBr in the mixture lies 7 meV per atom below its usual form, which is in space group Fm-3m (COD 9008664).", "The magnetic order is undecided, since the lowest states are too close to rank with confidence.", "The gap depends on the order: in r²SCAN+U and on the same k-points, another state, with opposed spins and no net moment, has a gap that is 0.08 eV wider.", "Occupations of the d shells' natural orbitals, out of 1 for each spin, with U = 1 eV on Cr: Cr, majority 0.97, 0.43 × 2, 0.41, 0.39 and minority 0.39 × 2, 0.37, 0.32, 0.26.", "The electrons with a U may settle in several states, and this is the lowest that a search found in this cell. The orbitals with a U have less symmetry than the starting structure, and the atoms were free to follow.", "The band gap is indirect, from a point near k = (0.58, 0, 0.02) to the zone-boundary point k = (0, 0, 1). Both edges of the gap belong to the majority spin. The least direct gap within one spin lies at the zone-boundary point k = (0, 0, 1). Here k is in the reciprocal axes of the conventional cell.", "In our tests on oxides of tetravalent or pentavalent Cr, so narrow a gap in r²SCAN with a U was typically a quarter of HSE06's. So it may be several times too narrow, though the only one that we could set against measurement was too wide."]}, "run_times": {"relaxation_and_ground_state": ["r²SCAN+U single point, 3 runs (13 atoms, 4×4×4 k-mesh, spin-polarised): 17 to 30 s each on 4 vCPUs (Intel Xeon), summing to 77 s.", "r²SCAN+U search for the lowest filling of the orbitals, 3 runs (13 atoms, 16 k-points, spin-polarised, light settings): 9 to 56 s each on 4 vCPUs (Intel Xeon), summing to 2.0 min.", "r²SCAN+U single point, 9 runs: from 8 s (13 atoms, 5×5×5 k-mesh, light settings) to 26 s (13 atoms, 128 k-points, spin-polarised, light settings) on 4 vCPUs (Intel Xeon), summing to 2.8 min.", "r²SCAN+U single point, 3 runs (spin-polarised): from 15 s (13 atoms, 8×8×8 k-mesh) to 19 s (26 atoms, 64 k-points, light settings) on 16 vCPUs (Intel Xeon), summing to 49 s.", "r²SCAN+U relaxation (13 atoms, 5×5×5 k-mesh, spin-polarised, 7 steps): 61 s on 4 vCPUs (Intel Xeon).", "r²SCAN+U relaxation, 5 runs (spin-polarised): from 8 s (13 atoms, 384 k-points, 2 steps) to 27 s (26 atoms, 192 k-points, 2 steps) on 16 vCPUs, summing to 92 s.", "r²SCAN+U single point with band energies, 3 runs (13 atoms, 384 k-points, spin-polarised): from 12 s (bands at 11 k-points) to 19 s (bands at 96 k-points) on 16 vCPUs (Intel Xeon), summing to 49 s.", "Together these used 79 vCPU-minutes."]}}